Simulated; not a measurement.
{"material": "amorphous SiO₂/largely crystalline HfO₂ with an oxide layer of 75% Ca and 25% W", "family": "dipole layers between amorphous silica and largely crystalline hafnia", "design": {"dopant": "W", "codopant": "Ca", "share": 75}, "added_cations_1e14_per_cm2": {"Ca": 5.44, "W": 1.81}, "method": "Learned potentials made this structure. NEP89 quenched the two films, and PET-MAD relaxed them, and then, with every mass set to 25 u, melted the middle of the stack at 5000 K, held it at 3200 K for 4.5 ps, cooled it to 1400 K in 9 ps and then to 100 K, and relaxed it. r²SCAN at 500 eV (PAW, Γ point, dipole correction) then relaxed it for up to 12 steps, towards 0.12 eV/Å. Atoms tagged 0 stayed where the potentials put them, and those tagged 2 moved as one body. The undoped stacks' and crystalline oxides' values were calculated beforehand in the DFT code, with the same PAW files. A threshold shift is the vacuum step of a blank, which is the same stack with a layer of HfO₂, less this stack's.", "check_against_measurements": "This method missed its check: for six elements, differences between mean shifts were 0.32 V off, where 0.25 was allowed and predicting no change gives 0.44. That supports a large change's direction, and not its size. The other quantities are unchecked. No measured shift was compared for Ca. No measured shift was compared for W.", "limits": "There is no silicon channel, gate metal or fixed charge, and the layer was put at the interface by hand. The potentials have no explicit long-range electrostatics. PET-MAD's energies favour large dipoles more than r²SCAN's do, so it probably exaggerates differences between layers. The slab's free faces can set its gap. The melt's height is fixed by an assumed volume for each oxide, which the added thickness mostly repeats.", "note": "This is one small glass. Its step scatters from glass to glass by 0.6 to 1.2 V, depending on the layer, so only the mean of many is a prediction. A state's shares are as the DFT code divides it among the atoms, and another division would give other shares.", "zero_of_the_shifts": "The blank only adds HfO₂ to HfO₂, which should shift nothing, yet its vacuum step lies 0.26 ± 0.05 V from that of the stack with no layer, for an unknown cause. So the zero of these shifts is unsure by about that much, and those from the blank were mostly more negative than the measured ones.", "threshold_shift_of_all_cells_V": {"mean": -0.67, "standard_error": 0.084, "cells": 128, "mean_from_the_stack_with_no_layer": -0.406}, "r2SCAN": {"vacuum_step_hafnia_less_silica_eV": -1.538, "slab_gap_eV": 3.973, "highest_filled_state_shares": {"O": 0.94, "Si": 0.04, "Hf": 0.0, "Ca": 0.02, "W": 0.0}, "lowest_empty_state_shares": {"O": 0.43, "Si": 0.01, "Hf": 0.05, "Ca": 0.02, "W": 0.49}, "threshold_shift_V": 0.124, "largest_force_left_eV_per_angstrom": 0.048, "dopants": {"Ca": {"effective_coordination_number": 5.18, "oxygen_bond_angstrom": 2.317, "share_of_its_oxygens_on_Si": 0.3, "share_of_its_oxygens_on_Hf": 0.67}, "W": {"effective_coordination_number": 3.9, "oxygen_bond_angstrom": 1.791, "share_of_its_oxygens_on_Si": 0.12, "share_of_its_oxygens_on_Hf": 0.38}}, "Si_O_Si_bridges": 42, "oxygens_on_one_Si": 12, "O_O_bonds": 0}, "structure_from_the_learned_potentials": {"cell_angstrom": [10.5, 10.5, 29.0], "elements": "O O O O O Si Si O Si Si Si O Si Si O O O Si O Si Si O O Si Si Si O O O O O Si O O O O O O O O Si O O O Si O O O O O O O O Si O O O Si Si O Si Si Si O Si O Si O O O O O Hf O O O Hf O Hf O O O O O O O Hf O O O Hf Hf O O O O Hf O O O O O O Hf Hf O Hf O Hf O O Hf O O Hf Hf O O Hf O Hf O Hf O Hf O Hf O O Hf O Hf O O Hf O O O O O O O Hf Hf Ca O O O O Ca O Ca O Ca Ca W O W Ca O O O O O", "tags": "10101100000011110010110100110001001100111010000101011100101101001011011021122222121211221221222121211111111222211122211221121112221212122121121111111111111111111111", "positions_angstrom": [[9.143, 8.282, 12.014], [6.463, 9.793, 5.217], [7.875, 6.006, 12.5], [7.145, 3.904, 5.598], [4.442, 2.928, 13.196], [9.255, 0.854, 8.976], [5.062, 9.721, 6.055], [4.737, 3.018, 6.141], [2.286, 0.317, 6.135], [1.471, 7.931, 7.404], [6.609, 5.971, 8.49], [3.157, 4.156, 7.871], [2.426, 7.506, 10.186], [9.16, 6.935, 12.986], [1.424, 8.098, 9.05], [8.838, 7.362, 14.528], [5.326, 6.929, 8.116], [5.747, 4.28, 6.333], [2.007, 7.847, 11.768], [3.699, 2.698, 7.331], [9.548, 9.812, 11.621], [5.342, 2.873, 10.773], [3.79, 0.089, 5.499], [4.001, 3.107, 14.829], [8.681, 3.822, 6.166], [6.807, 9.943, 8.484], [9.59, 10.121, 10.024], [3.894, 8.194, 10.086], [4.597, 8.189, 5.945], [6.177, 4.528, 7.884], [0.676, 4.201, 8.51], [3.977, 2.302, 10.105], [8.748, 3.639, 7.786], [8.982, 10.395, 5.278], [0.546, 10.022, 12.217], [6.785, 5.86, 10.062], [1.889, 9.407, 6.846], [8.011, 6.479, 7.77], [9.77, 2.203, 9.706], [7.621, 0.802, 8.863], [2.166, 4.465, 9.122], [4.516, 2.015, 8.55], [3.368, 1.574, 14.876], [9.978, 0.842, 7.494], [9.97, 1.032, 5.878], [5.452, 10.163, 7.594], [8.366, 7.775, 5.455], [2.7, 3.342, 10.174], [2.732, 6.909, 7.151], [2.655, 9.917, 13.68], [0.962, 0.732, 5.271], [0.421, 5.822, 15.88], [3.442, 1.172, 11.129], [1.548, 8.97, 12.915], [9.45, 2.54, 5.519], [2.49, 1.681, 7.008], [5.859, 7.54, 11.773], [7.912, 9.303, 5.796], [5.246, 8.693, 10.85], [6.405, 9.11, 9.79], [9.066, 6.73, 6.51], [6.526, 6.125, 11.617], [4.341, 6.862, 6.806], [4.889, 5.607, 5.901], [5.714, 3.426, 12.232], [9.337, 5.275, 5.828], [9.708, 3.749, 9.09], [7.153, 2.93, 12.692], [0.046, 7.358, 6.84], [2.402, 5.885, 9.931], [9.261, 4.665, 10.272], [7.828, 9.237, 7.43], [9.582, 9.333, 22.243], [4.569, 9.127, 15.835], [4.328, 7.012, 13.967], [0.195, 0.583, 21.964], [6.914, 7.582, 23.334], [5.762, 2.333, 23.773], [4.323, 2.331, 22.254], [2.954, 9.324, 23.716], [4.13, 9.412, 20.099], [0.51, 5.833, 23.779], [0.848, 1.352, 16.356], [5.763, 5.836, 23.773], [5.945, 0.801, 13.947], [9.083, 2.39, 19.943], [6.915, 4.083, 23.339], [2.953, 5.827, 23.727], [1.87, 6.253, 18.637], [0.196, 4.081, 21.967], [9.58, 2.333, 22.246], [3.02, 7.576, 19.59], [2.917, 0.581, 21.768], [5.443, 4.081, 21.957], [2.954, 2.323, 23.732], [9.524, 7.95, 17.776], [9.581, 5.833, 22.242], [3.775, 2.228, 20.01], [0.511, 2.33, 23.783], [9.435, 5.776, 20.114], [8.967, 3.792, 17.679], [1.704, 9.094, 19.445], [7.144, 9.068, 19.324], [2.819, 0.491, 19.68], [2.005, 5.103, 16.936], [6.432, 3.959, 18.46], [0.132, 9.65, 18.37], [5.444, 7.579, 21.948], [4.326, 5.829, 22.253], [2.92, 7.569, 21.768], [8.202, 2.336, 23.711], [8.469, 7.588, 19.565], [5.301, 3.206, 15.736], [4.193, 5.872, 20.144], [1.663, 7.578, 23.352], [1.661, 4.078, 23.359], [8.17, 4.083, 21.754], [4.386, 7.539, 18.086], [10.305, 7.636, 15.818], [8.17, 0.587, 21.754], [6.911, 0.583, 23.337], [0.955, 1.026, 19.098], [10.296, 2.248, 17.862], [8.202, 9.333, 23.704], [5.297, 5.698, 18.418], [3.412, 0.473, 17.668], [7.919, 0.449, 19.599], [2.918, 4.07, 21.775], [0.512, 9.33, 23.78], [4.327, 9.329, 22.245], [5.031, 9.827, 11.931], [1.663, 0.579, 23.355], [8.219, 10.202, 14.987], [0.198, 7.583, 21.958], [8.186, 4.246, 19.471], [5.763, 9.333, 23.766], [8.202, 5.837, 23.706], [6.345, 1.04, 18.725], [8.172, 7.581, 21.751], [0.945, 8.068, 14.101], [9.54, 9.36, 20.123], [5.441, 0.583, 21.952], [4.104, 0.679, 12.934], [2.342, 0.2, 15.994], [5.396, 9.589, 18.054], [5.799, 6.228, 16.34], [8.614, 0.462, 12.365], [1.066, 9.168, 16.577], [3.798, 4.499, 17.79], [2.464, 4.17, 19.718], [10.352, 5.852, 12.883], [9.148, 3.966, 12.233], [9.127, 0.489, 17.966], [1.971, 5.994, 13.688], [7.313, 4.086, 16.093], [7.737, 0.998, 13.969], [8.401, 2.394, 14.89], [4.464, 7.342, 15.667], [4.86, 2.447, 17.92], [5.533, 5.025, 12.244], [2.783, 6.86, 16.034], [2.84, 4.222, 15.055], [1.213, 3.613, 17.961], [7.112, 6.206, 19.174]]}, "structure_after_r2SCAN": {"cell_angstrom": [10.5, 10.5, 29.0], "elements": "O O O O O Si Si O Si Si Si O Si Si O O O Si O Si Si O O Si Si Si O O O O O Si O O O O O O O O Si O O O Si O O O O O O O O Si O O O Si Si O Si Si Si O Si O Si O O O O O Hf O O O Hf O Hf O O O O O O O Hf O O O Hf Hf O O O O Hf O O O O O O Hf Hf O Hf O Hf O O Hf O O Hf Hf O O Hf O Hf O Hf O Hf O Hf O O Hf O Hf O O Hf O O O O O O O Hf Hf Ca O O O O Ca O Ca O Ca Ca W O W Ca O O O O O", "tags": "10101100000011110010110100110001001100111010000101011100101101001011011021122222121211221221222121211111111222211122211221121112221212122121121111111111111111111111", "positions_angstrom": [[9.22, 8.178, 11.863], [6.463, 9.793, 5.217], [7.959, 5.897, 12.446], [7.145, 3.904, 5.598], [4.485, 2.859, 13.079], [9.251, 0.852, 8.963], [5.062, 9.721, 6.055], [4.737, 3.018, 6.141], [2.286, 0.317, 6.135], [1.471, 7.931, 7.404], [6.609, 5.971, 8.49], [3.157, 4.156, 7.871], [2.472, 7.467, 10.151], [9.243, 6.851, 12.857], [1.465, 8.095, 9.046], [8.896, 7.306, 14.384], [5.326, 6.929, 8.116], [5.747, 4.28, 6.333], [2.054, 7.84, 11.709], [3.699, 2.698, 7.331], [9.576, 9.726, 11.519], [5.362, 2.934, 10.685], [3.79, 0.089, 5.499], [4.038, 3.057, 14.691], [8.681, 3.822, 6.166], [6.807, 9.943, 8.484], [9.614, 10.079, 9.939], [3.975, 8.062, 10.076], [4.597, 8.189, 5.945], [6.177, 4.528, 7.884], [0.676, 4.201, 8.51], [3.993, 2.308, 10.087], [8.748, 3.639, 7.786], [8.982, 10.395, 5.278], [0.556, 9.99, 12.14], [6.782, 5.822, 10.051], [1.889, 9.407, 6.846], [8.011, 6.479, 7.77], [9.77, 2.197, 9.702], [7.616, 0.808, 8.864], [2.164, 4.44, 9.119], [4.516, 2.015, 8.55], [3.419, 1.53, 14.793], [9.978, 0.842, 7.494], [9.97, 1.032, 5.878], [5.452, 10.163, 7.594], [8.366, 7.775, 5.455], [2.683, 3.309, 10.171], [2.732, 6.909, 7.151], [2.637, 9.902, 13.624], [0.962, 0.732, 5.271], [0.424, 5.688, 15.681], [3.518, 1.145, 11.093], [1.561, 8.94, 12.836], [9.45, 2.54, 5.519], [2.49, 1.681, 7.008], [6.012, 7.524, 11.786], [7.912, 9.303, 5.796], [5.3, 8.609, 10.847], [6.43, 9.103, 9.791], [9.066, 6.73, 6.51], [6.593, 6.072, 11.612], [4.341, 6.862, 6.806], [4.889, 5.607, 5.901], [5.771, 3.393, 12.16], [9.337, 5.275, 5.828], [9.708, 3.744, 9.083], [7.196, 2.856, 12.605], [0.046, 7.358, 6.84], [2.412, 5.849, 9.93], [9.254, 4.662, 10.256], [7.828, 9.237, 7.43], [9.567, 9.167, 22.017], [4.614, 9.005, 15.631], [4.303, 6.904, 13.793], [0.18, 0.417, 21.738], [6.899, 7.417, 23.108], [5.747, 2.167, 23.547], [4.308, 2.165, 22.028], [2.939, 9.159, 23.49], [4.144, 9.258, 19.863], [0.495, 5.668, 23.553], [0.83, 1.302, 16.021], [5.748, 5.67, 23.547], [5.989, 0.74, 13.872], [9.071, 2.227, 19.735], [6.9, 3.918, 23.113], [2.938, 5.662, 23.501], [1.859, 6.126, 18.428], [0.181, 3.915, 21.741], [9.565, 2.167, 22.02], [3.03, 7.428, 19.373], [2.902, 0.416, 21.542], [5.428, 3.915, 21.731], [2.939, 2.158, 23.506], [9.536, 7.783, 17.599], [9.566, 5.667, 22.016], [3.781, 2.069, 19.794], [0.496, 2.164, 23.557], [9.43, 5.612, 19.889], [8.981, 3.659, 17.471], [1.705, 8.95, 19.304], [7.152, 8.923, 19.077], [2.824, 0.336, 19.457], [1.994, 4.974, 16.742], [6.449, 3.828, 18.208], [0.135, 9.494, 18.225], [5.429, 7.413, 21.722], [4.31, 5.663, 22.027], [2.905, 7.403, 21.542], [8.187, 2.171, 23.485], [8.445, 7.424, 19.353], [5.348, 3.163, 15.572], [4.189, 5.727, 19.912], [1.648, 7.412, 23.127], [1.646, 3.912, 23.133], [8.155, 3.917, 21.528], [4.381, 7.4, 17.843], [10.348, 7.521, 15.683], [8.155, 0.421, 21.528], [6.896, 0.418, 23.111], [0.976, 0.872, 18.805], [10.293, 2.098, 17.567], [8.187, 9.168, 23.478], [5.302, 5.55, 18.185], [3.423, 0.34, 17.459], [7.927, 0.309, 19.373], [2.903, 3.905, 21.549], [0.497, 9.165, 23.554], [4.312, 9.164, 22.019], [4.978, 9.714, 11.928], [1.648, 0.413, 23.129], [8.244, 10.098, 14.905], [0.183, 7.418, 21.733], [8.189, 4.088, 19.259], [5.748, 9.167, 23.541], [8.187, 5.671, 23.48], [6.364, 0.913, 18.506], [8.158, 7.415, 21.526], [0.966, 8.007, 13.988], [9.52, 9.196, 19.924], [5.426, 0.417, 21.726], [4.146, 0.63, 12.894], [2.316, 0.112, 15.798], [5.401, 9.461, 17.844], [5.824, 6.108, 16.138], [8.609, 0.337, 12.269], [1.072, 9.093, 16.435], [3.79, 4.354, 17.585], [2.473, 4.01, 19.491], [10.436, 5.778, 12.744], [9.227, 3.858, 12.187], [9.147, 0.335, 17.748], [2.033, 5.95, 13.543], [7.356, 4.016, 15.892], [7.782, 0.89, 13.881], [8.486, 2.287, 14.771], [4.47, 7.228, 15.494], [4.876, 2.305, 17.708], [5.597, 4.99, 12.26], [2.773, 6.756, 15.85], [2.867, 4.156, 14.874], [1.203, 3.472, 17.75], [7.08, 6.045, 19.021]]}, "run_times": ["melt and quench of 2 cells with the learned potential PET-MAD, 64 runs (164 atoms): 2,000 to 4,723 s each on 4 vCPUs (AMD EPYC, Intel Xeon).", "r²SCAN relaxation, 128 runs (164 atoms): 108 to 701 s each on 16 vCPUs (AMD EPYC, Intel Xeon).", "HSE06 single point, 4 runs (164 atoms): 412 to 460 s each on 16 vCPUs (AMD EPYC)."]}